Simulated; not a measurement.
{"formula": "BaBiAs2", "space_group": "C2/m", "property": "relaxed structure and formation energy", "method": {"name": "r²SCAN+rVV10", "program": "our DFT code"}, "notes": ["A learned potential took the relaxation's first steps, and DFT finished it. No distortion of lower symmetry was looked for, except any that an order of spins or orbitals brings, so the crystal may be unstable against one.", "The hull is built from a list of measured and predicted phases of these elements, in the same method. Most of those were relaxed by a learned potential and then loosely by DFT, which in a few left the potential's cell as it was.", "Without spin–orbit coupling, which lowers free atoms of Tl, Pb, Bi and Po, the cohesive energy is too high.", "The states at the Fermi level are averaged over about 0.1 eV.", "The formation energy is relative to bcc Ba, rhombohedral Bi and grey As.", "Our list of phases has no other structure of this formula, so none was compared."], "values": {"formation_energy_eV_per_atom": -0.715, "energy_above_hull_meV_per_atom": 29, "cohesive_energy_eV_per_atom": 3.44, "band_gap_eV": 0.0, "states_at_fermi_level_per_eV_per_atom": 0.11, "unenhanced_sommerfeld_coefficient_mJ_per_K2_per_mol_of_atoms": 0.26, "density_g_per_cm3": 6.75, "volume_Å3_per_atom": 30.51, "magnetic_order": "none", "formation_energy_with_spin_orbit_eV_per_atom": -0.699, "band_gap_with_spin_orbit_eV": 0.0, "states_at_fermi_level_with_spin_orbit_per_eV_per_atom": 0.12, "dimensions_of_bonding": 3, "is_polar": false, "nearest_neighbours_Å": {"As–As": 2.46, "Bi–As": 2.76, "Ba–As": 3.31}, "neighbours": {"Ba": "8 As at 3.31 to 3.65 Å and 1 Bi at 3.59 Å [1 more Bi at 3.91 Å]", "Bi": "2 As at 2.76 Å and 2 Bi at 2.97 and 3.37 Å [6 more As at 4.02 to 4.06 Å]", "As": "1 As at 2.46 Å, 1 Bi at 2.76 Å (As–As–Bi 102°) and 4 Ba at 3.31 to 3.65 Å"}, "lowest_mixture_of_other_formulas": [{"formula": "BaAs2", "space_group": "Pc", "share_of_atoms": 0.75, "formation_energy_eV_per_atom": -0.992, "structure_is_from": "the Materials Project"}, {"formula": "Bi", "share_of_atoms": 0.25}], "energy_above_that_mixture_meV_per_atom": 29}, "structure": {"cell": {"a": 10.318, "b": 8.062, "c": 6.327, "beta": 111.97}, "sites": [["Ba", "4i", 0.1497, 0, 0.3146], ["Bi", "4i", 0.4911, 0, 0.7602], ["As", "8j", 0.1559, 0.2221, 0.8153]], "relaxed_in": "r²SCAN+rVV10", "before_relaxation": {"source": "a calculated one, made by putting other elements into a structure from the Materials Project or the Crystallography Open Database and relaxing it with the learned potential PET-OMat", "space_group": "C2/m", "cell": {"a": 10.569, "b": 8.12, "c": 6.418, "beta": 111.18}, "sites": [["Ba", "4i", 0.1521, 0, 0.309], ["Bi", "4i", 0.496, 0, 0.7616], ["As", "8j", 0.1577, 0.2181, 0.8194]]}}, "notes_on_the_results": {"notes": ["The values with spin–orbit coupling rest on a further run, with no atom moved. All the others leave it out. In our tests on six compounds, our DFT code and VASP differed by 0.01 eV per atom on average in the coupling's effect on the formation energy. The coupling's change in the states at the Fermi level is only rough, above all near a band's edge, since its tetrahedra aren't corrected for the bands' curvature.", "Through its 8 As, Ba shares faces with 2 Ba, edges with 6 Ba, and corners with 4 Ba. That count leaves out Bi.", "No moments survive from a start with parallel spins.", "It has no gap, as the valence and conduction bands overlap, by at least 0.45 eV.", "With spin–orbit coupling it has no gap, as the valence and conduction bands overlap by at least 0.46 eV. Without it there is none, as they overlap by at least 0.45 eV. The two overlaps come from different k-points, so a change in them needn't all be the coupling's."], "on_the_method": {"known_error": "On compounds with a large volume per atom in our tests, it missed measured formation enthalpies by 0.06 eV per atom and volumes by 1.7% on average. Its competing phases and elements may have used any of our builds. Put on one zero, their energies agreed within 0.13 meV per atom in nine of ten, but about one magnetic run in fifty ended in another state."}}, "run_times": {"relaxation_and_ground_state": ["Our DFT code, r²SCAN+rVV10 single point, 4 runs (8 atoms): from 8 s (147 k-points, light settings) to 46 s (384 k-points) on 4 vCPUs, summing to 1.8 min.", "Our DFT code, r²SCAN+rVV10 relaxation (8 atoms, 144 k-points, 7 steps): 57 s on 4 vCPUs (Intel Xeon Platinum 8124M).", "Our DFT code, r²SCAN+rVV10 single point with band energies, 3 runs (8 atoms, 175 k-points): from 15 s (bands at 15 k-points) to 41 s (bands at 266 k-points) on 4 vCPUs (Intel Xeon), summing to 73 s.", "Our DFT code, r²SCAN+rVV10 single point with density of states (8 atoms, 75 k-points, 600-point k-mesh for the density of states): 22 s on 4 vCPUs (Intel Xeon 6975P-C).", "Our DFT code, r²SCAN+rVV10+SOC single point with density of states (8 atoms, 75 k-points, 600-point k-mesh for the density of states): 33 s on 16 vCPUs (AMD EPYC).", "Our DFT code, r²SCAN+rVV10+SOC single point with band energies (8 atoms, 75 k-points, bands at 13 k-points): 21 s on 4 vCPUs (Intel Xeon 6975P-C).", "Together these used 28 vCPU-minutes."]}}